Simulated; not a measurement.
{"formula": "NH4(HF)7F", "space_group": "P2_1/c", "property": "relaxed structure and formation energy", "method": {"name": "r²SCAN+rVV10", "program": "dft", "known_error": "On molecular and organic crystals with hydrogen in our tests, none with a Hubbard U, it put 14 formation energies 0.1 eV per atom below their measured enthalpies, and made volumes 5% too small, on average. Its competing phases and elements may have used any of our builds. Put on one zero, their energies agreed within 0.13 meV per atom in nine of ten, but about one magnetic run in fifty ended in another state."}, "notes": ["A learned potential took the relaxation's first steps, and DFT finished it. No distortion of lower symmetry was looked for, except any that an order of spins or orbitals brings, so the crystal may be unstable against one.", "The hull is built from a list of measured and predicted phases of these elements, in the same method. Most of those were relaxed by a learned potential and then loosely by DFT, which in a few left the potential's cell as it was.", "The formation energy leaves out zero-point energy, which matters with so much hydrogen, and in our tests those of compounds rich in N–H bonds lay 0.06 to 0.19 eV per atom below their measured enthalpies.", "The cohesive energy is relative to free atoms, and not to free molecules.", "A label such as H1 counts that element's sites, in the structure's order.", "The formation energy is relative to N₂ molecules, H₂ molecules and F₂ molecules.", "Our list of phases has no other structure of this formula, so none was compared.", "In a crystal of molecules, the gap in r²SCAN+rVV10 was typically 35 to 45% narrower than by G₀W₀ in our tests."], "structure": {"cell": {"a": 6.743, "b": 7.462, "c": 13.818, "beta": 105.85}, "sites": [["N", "4e", 0.0903, 0.1107, 0.1648], ["H", "4e", 0.0193, 0.6634, 0.3047], ["H", "4e", 0.0446, 0.1736, 0.438], ["H", "4e", 0.0606, 0.522, 0.6495], ["H", "4e", 0.0895, 0.1759, 0.0996], ["H", "4e", 0.2041, 0.5789, 0.9346], ["H", "4e", 0.2321, 0.1243, 0.2148], ["H", "4e", 0.3149, 0.706, 0.2366], ["H", "4e", 0.3744, 0.0852, 0.8465], ["H", "4e", 0.3822, 0.6572, 0.5399], ["H", "4e", 0.4318, 0.0008, 0.6614], ["H", "4e", 0.4859, 0.1716, 0.5652], ["F", "4e", 0.0025, 0.2129, 0.9589], ["F", "4e", 0.0843, 0.5057, 0.8985], ["F", "4e", 0.2185, 0.7213, 0.7588], ["F", "4e", 0.2379, 0.1051, 0.8046], ["F", "4e", 0.3716, 0.6884, 0.9789], ["F", "4e", 0.3725, 0.1483, 0.6013], ["F", "4e", 0.4082, 0.5519, 0.5843], ["F", "4e", 0.4806, 0.6069, 0.2037]], "relaxed_in": "r²SCAN+rVV10", "before_relaxation": {"source": "a calculated one from the Materials Project", "space_group": "P2_1/c", "cell": {"a": 6.73, "b": 7.493, "c": 13.937, "beta": 105.37}, "sites": [["N", "4e", 0.091, 0.1079, 0.1631], ["H", "4e", 0.0113, 0.6691, 0.3046], ["H", "4e", 0.046, 0.172, 0.4397], ["H", "4e", 0.0541, 0.5241, 0.6524], ["H", "4e", 0.0856, 0.1655, 0.0957], ["H", "4e", 0.2015, 0.5788, 0.9365], ["H", "4e", 0.2364, 0.12, 0.2088], ["H", "4e", 0.3119, 0.7016, 0.238], ["H", "4e", 0.3721, 0.0921, 0.8464], ["H", "4e", 0.384, 0.6637, 0.5409], ["H", "4e", 0.4322, 0.005, 0.6649], ["H", "4e", 0.4905, 0.1712, 0.5676], ["F", "4e", 0.0081, 0.2123, 0.9605], ["F", "4e", 0.0813, 0.5048, 0.9014], ["F", "4e", 0.214, 0.7241, 0.7589], ["F", "4e", 0.2352, 0.1108, 0.8044], ["F", "4e", 0.3687, 0.686, 0.9788], ["F", "4e", 0.3786, 0.1503, 0.605], ["F", "4e", 0.4139, 0.5599, 0.5862], ["F", "4e", 0.4775, 0.6034, 0.207]]}}, "values": {"formation_energy_eV_per_atom": -1.489, "energy_above_hull_meV_per_atom": 1, "cohesive_energy_eV_per_atom": 3.37, "band_gap_eV": 8.33, "gap_is_direct": true, "least_direct_gap_eV": 8.33, "density_g_per_cm3": 1.76, "volume_Å3_per_atom": 8.36, "magnetic_order": "none", "dimensions_of_bonding": 0, "is_polar": false, "nearest_neighbours_Å": {"H–F": 0.96, "N–H": 1.02}, "neighbours": {"N": "4 H at 1.02 Å", "H1, H4 and H6": "1 N at 1.02 Å, facing 1 F at 1.85 to 1.96 Å (N–H···F 154 to 174°)", "H2, H5, H9 and H10": "1 F at 0.96 to 1.00 Å, facing 1 F at 1.37 to 1.50 Å (F–H···F 173 to 177°)", "H3": "1 N at 1.02 Å, facing 1 F at 2.03 Å (N–H···F 146°)", "H7 and H8": "1 F at 0.96 Å, facing 1 F at 1.51 to 1.54 Å (F–H···F 174 to 179°)", "H11": "2 F at 1.04 and 1.28 Å (176° apart)", "F1, F2, F3, F4, F6, F7 and F8": "1 H at 0.96 to 1.04 Å", "F5": "1 H at 1.28 Å"}, "lowest_mixture_of_other_formulas": [{"formula": "NH4(HF)3F", "space_group": "R3c", "share_of_atoms": 0.6, "formation_energy_eV_per_atom": -1.365, "structure_is_from": "the Materials Project"}, {"formula": "HF", "space_group": "Cmc2_1", "share_of_atoms": 0.4, "formation_energy_eV_per_atom": -1.678, "structure_is_from": "our own calculations"}], "energy_above_that_mixture_meV_per_atom": 1}, "measured": ["Measured: volume 9.36 Å³/atom (diffraction)."], "notes_on_the_results": {"notes": ["The strongest bonds, judged by their lengths, form separate NH₄, HF₂ and HF groups, and the shortest contact between those is H–F at 1.37 Å. Between atoms other than H it is F–F at 2.37 Å.", "The relaxed crystal is itself among the listed phases, one from the Materials Project, and the Materials Project or the COD lists a sample in its space group.", "No moments survive from a start with parallel spins.", "The band gap is direct, at Γ. The valence bands are as high at the zone-boundary point k = (0.5, 0, 0), to within 0.01 eV. Here k is in the reciprocal axes of the conventional cell."]}, "run_times": {"relaxation_and_ground_state": ["The learned potential PET-MAD, first guess at the structure, which DFT may not use (80 atoms): 26 s on 4 vCPUs (AMD EPYC).", "r²SCAN+rVV10 single point (80 atoms, 18 k-points, spin-polarised): 35 s on 16 vCPUs (Intel Xeon).", "r²SCAN+rVV10 relaxation, 2 runs (80 atoms): 21 s (18 k-points, 9 steps) and 38 s (75 k-points, 2 steps) on 16 vCPUs.", "r²SCAN+rVV10 single point with band energies, 2 runs (80 atoms, 16 k-points): 28 s (bands at 27 k-points) and 29 s (bands at 67 k-points) on 16 vCPUs.", "Together these used 42 vCPU-minutes."]}}